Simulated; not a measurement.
{"formula": "Ca3Ag3Sb2As", "space_group": "P-62m", "property": "optical response and colour of a metal", "method": {"name": "r²SCAN", "program": "dft", "known_error": "In our tests on 21 metals, its reflectance near 633 nm missed the measured one by 4 percentage points in the median, but by 19 to 28 in copper, TiN and AuAl₂, and in an earlier test by 38 in VN."}, "notes": ["The spectrum is that of independent particles, without local fields or spin–orbit coupling. The free electrons' damping isn't calculated, but taken as 0.1 eV. The transitions between bands are smeared by 0.1 eV, and their lifetimes, which would smooth peaks and dips, are left out.", "A reflectance is a flat surface's at normal incidence, and the colour is that of its mirror reflection in daylight. They and ε are means over polarisations. The film is free-standing and has that mean ε, and the sunlight is AM1.5G. The sphere is far smaller than the wavelength, and a value for a range is a mean over photon energy. The dip is the lowest clear local minimum from 390 to 750 nm, and its place is only rough.", "r²SCAN puts the filled d bands of Ag too high, so any transitions from them begin too low, in a true metal by some tenths of an eV.", "The remaining notes are on the crystal's structure and ground state.", "The ground state's two gaps alone don't show whether spin–orbit coupling has inverted the bands."], "caution": "Some of these results are doubtful; see the notes after them.", "values": {"unscreened_plasma_energy_of_free_electrons_eV": null, "polarisation_of_plasmon_and_onset": "none, as they are those of the mean ε", "lowest_plasmon_eV": null, "interband_onset_eV": null, "reflectance_percent": {"450 nm": 48, "550 nm": 46, "633 nm": 40, "650 nm": 40}, "permittivity_at_633_nm": {"ε1": 17, "ε2": 9.4}, "dip_in_reflectance": {"wavelength_nm": 700, "reflectance_percent": 39}, "interband_ε2": {"0.5 eV": 2.1, "0.75 eV": 2.1, "1 eV": 2.2, "1.25 eV": 4.3, "1.5 eV": 9.6, "2 eV": 9.7, "3 eV": 16, "5 eV": 6.7}, "colour_CIELAB": {"L*": 73, "a*": -5, "b*": -3, "C*": 6}, "sunlight_absorbed_by_an_opaque_piece_percent": 58, "daylight_through_a_10_nm_film_percent": 26, "width_of_hyperbolic_range_eV": 0.0, "absorption_of_a_small_sphere_in_water_um2_per_um3": {"400 to 700 nm": 8.3, "700 to 1350 nm": 2.1}, "mean_interband_ε2_from_800_to_2500_nm": 4.0}, "structure": {"cell": {"a": 7.433, "c": 4.479}, "sites": [["Ca", "3f", 0.399, 0, 0], ["Ag", "3g", 0.7596, 0, 0.5], ["Sb", "2d", "1/3", "2/3", 0.5], ["As", "1a", 0, 0, 0]], "relaxed_in": "r²SCAN", "starting_structure": "a calculated one from the Open Quantum Materials Database"}, "ground_state": {"method": "r²SCAN", "program": "dft", "energy_above_hull_meV_per_atom": 23, "magnetic_order": "none"}, "notes_on_the_results": {"notes": ["In this method it is a semimetal, whose few free carriers depend on how the Fermi level is smeared. Their plasma energy comes out about 0.2 eV (0.2 across c and 0.3 along c), which is too rough to count as a value, and the plasmon gets none either.", "Up to 8 eV, the mean ε₂ of the transitions between bands has a local peak of 20 at 2.5 eV. It is already over 1 at 0.3 eV, the lowest energy that is looked at, so no onset is given.", "At 633 nm, by axis, ε is 20 + 12i across c and 11 + 4.8i along c. Depending on the polarisation, it reflects 45% across c and 31% along c, a contrast of 13 points by the unrounded values.", "Between 0.5 and 5 eV, a small sphere of it in water absorbs with its most prominent peak at 1.65 eV, where its cross-section for each volume is 4.6 μm² per μm³ and ε is 5.4 + 9.6i for the polarisation that absorbs most. By 5 eV that cross-section has risen further, to 77. The sphere's plasmon needs ε₁ near −3.5 and a small ε₂.", "From 3.24 eV to 3.70 eV, ε₁ is negative for one polarisation and positive for another, and that is the widest of several such stretches. But to count as hyperbolic it has to be larger in size than ε₂ in both, and no such range is 0.05 eV wide. Within that stretch it comes nearest at 3.56 eV, where ε is −1.1 + 13i across c and 2.0 + 12i along c.", "The remaining notes are on the crystal's structure and ground state.", "The ground state's bands, in r²SCAN, touch or overlap only slightly, and that functional can close a real gap."]}, "run_times": {"this_property": ["r²SCAN single point with independent-particle optics (9 atoms, 200 k-points, 141 bands, k·p interpolation between the k-points): 87 s on 4 vCPUs (AMD EPYC)."]}}